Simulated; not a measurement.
{"formula": "PuOBr", "space_group": "P4/nmm", "property": "infrared spectrum", "method": {"name": "r²SCAN, from the harmonic vibrations at Γ and the Born charges, with those charges from Berry phases, and with the electronic permittivity in PBEsol+U (U = 4 eV on Pu)", "program": "dft", "known_error": "In our tests of r²SCAN on 200 measured infrared and Raman lines of 41 crystals, half of the frequencies were within 1.6% and nine in ten within 7%, soft ones worst, but no intensity was compared with a measurement; none of those tests was on a magnet."}, "notes": ["By symmetry, the optical modes are 2A1g + B1g + 3Eg, seen in Raman spectra alone; and 2A2u + 2Eu, seen in infrared spectra alone.", "Only a few kinds of bond are examined in naming a mode's motion, so it may also stretch others.", "The magnetic order has less symmetry than the atoms, and the modes are averaged over its domains, so any splitting that it causes is left out.", "The lines are at their harmonic, transverse frequencies. Stability away from Γ wasn't calculated. Intensities are areas, averaged over directions and for a mole of the formula as it's written. A relative one has the largest as 100, and is null where symmetry forbids the line. Brackets give the direction of the field that is absorbed. Only the main shares of the kinetic energy are given.", "The remaining notes are on the crystal's structure and ground state.", "A partly filled 5f shell has several states in r²SCAN, and a calculation can end in one that is up to 0.1 eV per atom above the lowest, with another gap and another ranking of the magnetic orders.", "r²SCAN puts the filled 5f levels of plutonium too high and the empty ones too low, so the real gap may be much wider than r²SCAN's, as it was by 1.5 to 2 eV in our tests of three dioxides.", "The ground state's two gaps alone don't show whether spin–orbit coupling has inverted the bands.", "With spin–orbit coupling a gap in r²SCAN is usually too narrow, unless the bands are inverted, so it needn't be nearer the real one than the gap without.", "r²SCAN can choose the wrong magnetic order, or give one to a crystal that really has none."], "caution": "Some of these results are doubtful; see the notes after them.", "values": {"infrared_active_lines": 4, "strongest_line_cm-1": 249, "its_intensity_km_per_mol": 1762, "total_intensity_km_per_mol": 2259, "highest_polar_longitudinal_frequency_cm-1": 528, "lines": [{"frequency_cm-1": 71, "symmetry": "Eu (⊥ c)", "relative_intensity": 13, "raman_active": false, "kinetic_energy": "Br 75%, Pu 25%"}, {"frequency_cm-1": 76, "symmetry": "Eg", "relative_intensity": null, "raman_active": true, "kinetic_energy": "Pu 55%, Br 45%"}, {"frequency_cm-1": 89, "symmetry": "Eg", "relative_intensity": null, "raman_active": true, "kinetic_energy": "Br 55%, Pu 45%"}, {"frequency_cm-1": 106, "symmetry": "A2u (∥ c)", "relative_intensity": 2, "raman_active": false, "kinetic_energy": "Br 76%, Pu 24%"}, {"frequency_cm-1": 110, "symmetry": "A1g", "relative_intensity": null, "raman_active": true, "kinetic_energy": "Br 79%, Pu 21%"}, {"frequency_cm-1": 157, "symmetry": "A1g", "relative_intensity": null, "raman_active": true, "kinetic_energy": "Pu 79%, Br 21%"}, {"frequency_cm-1": 249, "symmetry": "Eu (⊥ c)", "relative_intensity": 100, "raman_active": false, "kinetic_energy": "O 95%", "motion": "stretches Pu–O"}, {"frequency_cm-1": 338, "symmetry": "B1g", "relative_intensity": null, "raman_active": true, "kinetic_energy": "O 100%", "motion": "stretches Pu–O"}, {"frequency_cm-1": 450, "symmetry": "Eg", "relative_intensity": null, "raman_active": true, "kinetic_energy": "O 100%", "motion": "stretches Pu–O"}, {"frequency_cm-1": 486, "symmetry": "A2u (∥ c)", "relative_intensity": 13, "raman_active": false, "kinetic_energy": "O 95%", "motion": "stretches Pu–O"}]}, "structure": {"origin_choice": 2, "cell": {"a": 3.96, "c": 8.407}, "sites": [["Pu", "2c", 0.25, 0.25, 0.1465], ["O", "2a", 0.75, 0.25, 0], ["Br", "2c", 0.25, 0.25, 0.6636]], "relaxed_in": "r²SCAN", "starting_structure": "a measured one from the Crystallography Open Database"}, "ground_state": {"method": "r²SCAN", "program": "dft", "energy_above_hull_meV_per_atom": 0, "magnetic_order": "antiferromagnetic"}, "notes_on_the_results": {"notes": ["HSE06 gave no electronic permittivity. The electrons, or their response, did not reach self-consistency. So PBEsol stood in for HSE06, with a U of 4 eV on Pu. In our tests PBEsol+U's value was 8 to 34% above HSE06's in seven magnets, and 81% in one with a narrow gap, so it doesn't compare well with another crystal's in HSE06.", "The Born charges, as means over directions and each element's atoms, are 4.50 for Pu, −3.13 for O and −1.38 for Br. A line's dipole needn't follow from the mean Born charges, since their principal values run from 2.89 to 5.31 for Pu, from −3.75 to −1.88 for O and from −1.56 to −1.01 for Br.", "Spin–orbit coupling may invert the bands, and these values, which leave it out, could then be far off.", "The remaining notes are on the crystal's structure and ground state.", "Its volume ends 8% larger and its cell's c ends 11% longer than in the measured structure from which it began, which is beyond the usual error.", "The ground state's moments on plutonium are the spins alone, without the orbital moments that spin–orbit coupling brings. The real moments on plutonium, and their order, may be quite different, or they may vanish.", "A distortion to a lower symmetry strains the crystal by up to 0.6% and shifts atoms by up to 0.06 Å, which is averaged out in the structure that is given."]}, "run_times": {"this_property": ["r²SCAN finite-difference Γ-point phonons with their ground state (6 atoms, 294 k-points, spin-polarised): 19 min on 16 vCPUs (Intel Xeon).", "r²SCAN single point with Berry-phase polarisation, 13 runs (6 atoms, 500 k-points, spin-polarised): 62 s to 6.8 min each on 16 vCPUs, summing to 44 min.", "r²SCAN single point with Berry-phase polarisation, with its SCF unconverged (6 atoms, 500 k-points, spin-polarised): 5.2 min on 16 vCPUs (Intel Xeon).", "HSE06 single point (6 atoms, 64 k-points, spin-polarised): 2.7 min on 16 vCPUs (AMD EPYC).", "HSE06 DFPT permittivity and Born charges with their ground state, stopped by an error, 2 runs (6 atoms, 64 k-points, spin-polarised): 5.0 to 7.1 min each on 32 vCPUs.", "PBEsol+U single point, 5 runs (spin-polarised): from 42 s (12 atoms, 24 k-points, light settings) to 3.5 min (12 atoms, 36 k-points) on 4 vCPUs (Intel Xeon), summing to 9.8 min.", "PBEsol+U single point (12 atoms, 168 k-points, spin-polarised): 85 s on 16 vCPUs (Intel Xeon).", "PBEsol+U search for the lowest filling of the orbitals, 2 runs (12 atoms, 12 k-points, spin-polarised, light settings): 22 s to 4.1 min each on 4 vCPUs (Intel Xeon).", "PBEsol+U single point with band energies (6 atoms, 294 k-points, bands at 226 k-points, spin-polarised): 69 s on 16 vCPUs (Intel Xeon).", "PBEsol+U single point with band energies (6 atoms, 294 k-points, bands at 15 k-points, spin-polarised): 2.6 min on 4 vCPUs (Intel Xeon).", "PBEsol+U DFPT permittivity and Born charges with their ground state (6 atoms, 120 k-points, 320-point k-mesh for the field's response in a reduced basis, 800-point k-mesh for the sum of the electric susceptibility, spin-polarised): 3.9 min on 16 vCPUs (Intel Xeon).", "Together these used 28 vCPU-hours."]}}